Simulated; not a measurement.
{"material": "Pt₂Si on H-terminated diamond(111)", "family": "contacts to diamond", "design": {"semiconductor": "diamond", "face": "(111)", "contact": "Pt2Si", "termination": "H"}, "name": "Pt₂Si on H-terminated diamond(111)", "semiconductor": "diamond", "semiconductor_face": "(111)", "contact": "Pt2Si", "contact_structure": "ThH₂ type", "contact_space_group": "I4/mmm", "spin": "none, so any magnetic order is left out", "terminating_element": "H", "segregated_element": null, "method": "Periodic cells of alternating semiconductor and contact, each with two interfaces and its own orientation of the contact, which takes the strain. The learned potential PET-MAD chose each cell's endings and arrangement. Our DFT code then relaxed all but the semiconductor's middle in r²SCAN (PAW, 480 eV). A barrier joins r²SCAN's Fermi level to the bulk's HSE06 band edges through the electrostatic potential in that middle, with spin–orbit coupling in the valence edge. It and the interface energy are means of the cell's two interfaces. The interface energy is against the bulk semiconductor and the strained contact, whose strain energy is the learned potential's, at the chemical potentials given, which are in the middle of any range that is left free, and against the pure element for any added atoms. That with no reservoir has each cell at the potentials that favour it least, of those that the two crystals allow. A relaxation has settled once its forces are under 0.12 eV/Å and the next step promises under 0.03 eV, or once they are under 0.35 eV/Å and two steps have gained under 0.03 eV.", "check_against_measurements": {"summary": "This method failed its comparison with measurements on such contacts. Against published hole barriers of 38 contacts on bare or terminated diamond, it was 0.62 eV off (root mean square), and 0.31 eV too high on average. The difference between two contacts or terminations was 0.66 eV off, which ties with the 0.67 eV of predicting none. Compounds and interface energies are unchecked. That comparison came before terminated faces were made to keep their order, and a rerun of most of those cases was no better. The calculated gap is 5.30 eV, against a measured 5.47 (as quoted by Baumann and Nemanich, Journal of Applied Physics 83, 2072, 1998). So these values are this method's, and aren't known to be a real contact's.", "properties": {}}, "notes": ["every interface is clean and at 0 K; the search lets the outer 3 to 4 Å of each crystal mix, which for a reactive metal can take up most or all of the contact, as that may be only 11 Å thick", "the search is short and can miss the lowest arrangement, and the barriers have no image lowering or band bending", "the k-mesh is shifted to leave out the zone's centre, so states at a band's very edge aren't sampled; a negative barrier means that the Fermi level lies in the band, and its size is rough", "VASP supplied the band edges' small steps from the k-mesh to the true extrema, and the spin–orbit shift", "each face has one terminating atom for each of its outer atoms, and the search favoured arrangements that keep that layer on it under the contact"], "caution": "Some of these results are doubtful; see the notes after them.", "electron_barrier_eV": 4.73, "hole_barrier_eV": 0.56, "hse06_band_gap_eV": 5.3, "interface_energy_J_per_m2": 0.21, "interface_energy_with_no_reservoir_J_per_m2": 0.45, "values_are": "means over the cells", "cells_without_a_result": 0, "barrier_standard_error_eV": 0.1, "barrier_standard_error_is": "from the 0.14 eV by which such a contact's cells usually scatter", "chemical_potentials_against_the_elements_eV": {"C": 0.0, "Pt": -0.58, "Si": -1.16}, "cells": [{"contact_face": "(101)", "contact_strains_percent": [-2.5, -6.8], "area_angstrom2": 38.4, "formula": "C140H14Pt22Si12", "electron_barrier_eV": 4.75, "hole_barrier_eV": 0.55, "interface_energy_J_per_m2": 0.21, "k_mesh": [6, 6, 1], "largest_force_eV_per_angstrom": 0.161, "relaxation_settled": true, "thickest_mixed_layer_angstrom": 0.0, "contact_atoms": 34, "contact_atoms_over_3.6_angstrom_from_the_semiconductors": 32, "structure_from_the_learned_potential": {"lattice_angstrom": [[-1.259, 6.541, 0.0], [-5.035, -4.361, 0.0], [-2.199, -0.781, 38.474]], "species": ["Pt", "Pt", "Pt", "Si", "Si", "Si", "Pt", "Pt", "H", "H", "H", "H", "H", "H", "H", "C", "C", "C", "C", "C", "C", "C", "C", "C", "C", "C", "C", "C", "C", "C", "C", "C", "C", "C", "C", "C", "C", "C", "C", "C", "C", "C", "C", "C", "C", "C", "C", "C", "C", "C", "C", "C", "C", "C", "C", "C", "C", "C", "C", "C", "C", "C", "C", "C", "C", "C", "C", "C", "C", "C", "C", "C", "C", "C", "C", "C", "C", "C", "C", "C", "C", "C", "C", "C", "C", "C", "C", "C", "C", "C", "C", "C", "C", "C", "C", "C", "C", "C", "C", "C", "C", "C", "C", "C", "C", "C", "C", "C", "C", "C", "C", "C", "C", "C", "C", "C", "C", "C", "C", "C", "C", "C", "C", "C", "C", "C", "C", "C", "C", "C", "C", "C", "C", "C", "C", "C", "C", "C", "C", "C", "C", "C", "C", "C", "C", "C", "C", "C", "C", "C", "C", "C", "C", "C", "C", "H", "H", "H", "H", "H", "H", "H", "Pt", "Pt", "Si", "Si", "Si", "Pt", "Pt", "Pt", "Pt", "Pt", "Pt", "Si", "Si", "Si", "Pt", "Pt", "Pt", "Pt", "Pt", "Pt", "Si", "Si", "Si", "Pt", "Pt", "Pt"], "cartesian_positions_angstrom": [[-5.49, 0.848, -13.91], [-1.557, 1.393, -13.911], [-2.735, -2.012, -13.912], [-4.485, -3.525, -13.036], [-1.993, 3.666, -13.031], [-3.308, 0.091, -13.033], [-3.681, 2.256, -12.302], [-4.941, -1.378, -12.294], [-1.25, 0.735, -9.549], [-2.509, -1.456, -9.551], [-1.246, 5.09, -9.551], [-5.027, -1.453, -9.549], [-2.513, 2.908, -9.552], [-5.022, 2.908, -9.549], [-3.764, 0.727, -9.551], [-1.251, 0.729, -8.449], [-2.509, -1.451, -8.451], [-1.252, 5.092, -8.451], [-2.512, 2.91, -8.45], [-5.024, 2.909, -8.448], [-3.767, 0.728, -8.449], [-5.029, -1.451, -8.443], [-1.252, -0.724, -7.963], [-5.026, -2.907, -7.967], [-3.768, -0.726, -7.964], [-2.509, 1.456, -7.965], [-1.254, 3.638, -7.966], [-5.026, 1.455, -7.964], [-3.768, 3.638, -7.964], [-1.25, -0.724, -6.418], [-5.029, -2.907, -6.422], [-3.77, -0.726, -6.42], [-5.029, 1.454, -6.421], [-2.512, 1.454, -6.421], [-3.77, 3.635, -6.42], [-1.254, 3.633, -6.421], [-2.512, 0.001, -5.905], [-3.771, -2.18, -5.906], [-1.252, 2.18, -5.905], [0.009, 0.002, -5.903], [-2.51, 4.362, -5.906], [-5.03, -0.001, -5.906], [-3.77, 2.181, -5.904], [-1.257, 2.184, -4.364], [0.006, 0.002, -4.362], [-3.773, -2.178, -4.364], [-5.03, 0.001, -4.365], [-2.511, -0.0, -4.363], [-2.512, 4.364, -4.365], [-3.772, 2.179, -4.362], [-5.033, -1.453, -3.851], [-1.253, 5.088, -3.85], [-3.77, 0.726, -3.852], [-5.028, 2.91, -3.851], [-1.254, 0.731, -3.852], [-2.516, 2.91, -3.852], [-2.513, -1.454, -3.851], [-5.036, -1.454, -2.313], [-1.259, 5.088, -2.313], [-3.777, 0.727, -2.313], [-5.036, 2.907, -2.313], [-1.259, 0.727, -2.313], [-2.518, 2.907, -2.313], [-2.518, -1.454, -2.313], [-3.777, -0.727, -1.799], [-5.036, 1.454, -1.799], [-2.518, 1.454, -1.799], [-3.777, 3.634, -1.799], [-5.036, -2.907, -1.799], [-1.259, 3.634, -1.799], [-1.259, -0.727, -1.799], [-3.777, -0.727, -0.257], [-5.036, 1.454, -0.257], [-2.518, 1.454, -0.257], [-3.777, 3.634, -0.257], [-5.036, -2.907, -0.257], [-1.259, 3.634, -0.257], [-1.259, -0.727, -0.257], [-2.518, 0.0, 0.257], [-3.777, 2.18, 0.257], [-1.259, 2.18, 0.257], [-2.518, 4.361, 0.257], [-3.777, -2.18, 0.257], [-5.036, 0.0, 0.257], [-1.259, 6.541, 0.257], [-2.518, 0.0, 1.799], [-3.777, 2.18, 1.799], [-1.259, 2.18, 1.799], [-2.518, 4.361, 1.799], [-3.777, -2.18, 1.799], [-5.036, 0.0, 1.799], [-1.259, 6.541, 1.799], [-1.259, 0.727, 2.313], [-2.518, 2.907, 2.313], [-5.036, -1.454, 2.313], [-1.259, 5.088, 2.313], [-2.518, -1.454, 2.313], [-3.777, 0.727, 2.313], [-5.036, 2.907, 2.313], [-1.261, 0.725, 3.851], [-2.517, 2.905, 3.852], [-5.039, -1.454, 3.851], [-1.26, 5.089, 3.852], [-2.522, -1.455, 3.851], [-3.779, 0.725, 3.852], [-5.037, 2.908, 3.851], [-5.038, -2.908, 4.365], [-3.78, -0.728, 4.367], [-1.263, -0.729, 4.364], [-1.261, 3.636, 4.366], [-3.776, 3.632, 4.365], [-2.52, 1.452, 4.364], [-5.036, 1.455, 4.366], [-5.032, -2.906, 5.905], [-1.259, -0.727, 5.904], [-3.777, -0.724, 5.907], [-3.776, 3.632, 5.905], [-1.259, 3.635, 5.906], [-2.516, 1.454, 5.903], [-5.038, 1.456, 5.906], [-5.036, 0.002, 6.419], [-3.773, -2.178, 6.418], [-2.516, 0.0, 6.419], [-2.518, 4.361, 6.419], [-3.776, 2.178, 6.416], [-0.002, 0.002, 6.419], [-1.256, 2.18, 6.417], [-5.036, 0.003, 7.96], [-2.518, -0.006, 7.96], [-3.777, -2.181, 7.958], [-2.518, 4.353, 7.959], [-3.779, 2.179, 7.957], [-6.295, 2.18, 7.96], [-1.256, 2.179, 7.958], [-1.263, 5.087, 8.474], [-1.262, 0.725, 8.473], [-5.035, 2.907, 8.474], [-2.518, 2.9, 8.475], [-3.774, 0.726, 8.471], [-2.516, -1.46, 8.476], [-5.035, -1.452, 8.472], [-1.257, 5.089, 10.019], [-1.256, 0.727, 10.019], [-5.037, 2.908, 10.021], [-3.777, 0.723, 10.016], [-2.517, 2.907, 10.021], [-2.519, -1.455, 10.021], [-5.036, -1.449, 10.018], [-3.776, -0.728, 10.506], [-5.033, 1.453, 10.502], [-2.518, 1.451, 10.497], [-3.777, 3.633, 10.505], [-1.259, 3.636, 10.506], [-5.035, -2.903, 10.502], [-1.259, -0.727, 10.501], [-3.778, -0.724, 11.608], [-3.778, 3.63, 11.605], [-5.026, 1.455, 11.603], [-1.256, 3.636, 11.605], [-2.521, 1.449, 11.598], [-1.259, -0.724, 11.6], [-5.036, -2.902, 11.61], [-5.043, -2.89, 14.26], [-3.787, 0.745, 14.268], [-1.693, 0.058, 14.992], [-5.425, -0.724, 14.993], [-4.236, 2.901, 14.999], [-5.987, 1.38, 15.875], [-3.238, -1.477, 15.874], [-2.132, 2.332, 15.874], [-4.224, 2.911, 17.588], [-5.434, -0.719, 17.589], [-1.691, 0.045, 17.587], [-5.895, 1.46, 18.46], [-2.108, 2.218, 18.461], [-3.344, -1.44, 18.462], [-3.784, 0.755, 19.368], [-5.048, -2.896, 19.369], [-2.513, 4.376, 19.411], [-5.873, 1.479, 21.07], [-2.102, 2.191, 21.07], [-3.372, -1.43, 21.024], [-2.542, 4.388, 21.975], [-3.778, 0.728, 21.977], [-5.025, -2.874, 21.976], [-5.488, -0.698, 22.849], [-1.662, 0.036, 22.849], [-4.192, 2.902, 22.85]]}, "structure_relaxed_in_r2scan": {"lattice_angstrom": [[-1.259, 6.541, 0.0], [-5.035, -4.361, 0.0], [-2.197, -0.773, 37.997]], "species": ["Pt", "Pt", "Pt", "Si", "Si", "Si", "Pt", "Pt", "H", "H", "H", "H", "H", "H", "H", "C", "C", "C", "C", "C", "C", "C", "C", "C", "C", "C", "C", "C", "C", "C", "C", "C", "C", "C", "C", "C", "C", "C", "C", "C", "C", "C", "C", "C", "C", "C", "C", "C", "C", "C", "C", "C", "C", "C", "C", "C", "C", "C", "C", "C", "C", "C", "C", "C", "C", "C", "C", "C", "C", "C", "C", "C", "C", "C", "C", "C", "C", "C", "C", "C", "C", "C", "C", "C", "C", "C", "C", "C", "C", "C", "C", "C", "C", "C", "C", "C", "C", "C", "C", "C", "C", "C", "C", "C", "C", "C", "C", "C", "C", "C", "C", "C", "C", "C", "C", "C", "C", "C", "C", "C", "C", "C", "C", "C", "C", "C", "C", "C", "C", "C", "C", "C", "C", "C", "C", "C", "C", "C", "C", "C", "C", "C", "C", "C", "C", "C", "C", "C", "C", "C", "C", "C", "C", "C", "C", "H", "H", "H", "H", "H", "H", "H", "Pt", "Pt", "Si", "Si", "Si", "Pt", "Pt", "Pt", "Pt", "Pt", "Pt", "Si", "Si", "Si", "Pt", "Pt", "Pt", "Pt", "Pt", "Pt", "Si", "Si", "Si", "Pt", "Pt", "Pt"], "cartesian_positions_angstrom": [[-5.468, 0.828, -13.584], [-1.575, 1.42, -13.576], [-2.775, -2.042, -13.576], [-4.501, -3.542, -12.739], [-2.0, 3.666, -12.738], [-3.31, 0.08, -12.727], [-3.684, 2.248, -11.975], [-4.943, -1.389, -11.96], [-1.264, 0.73, -9.562], [-2.53, -1.455, -9.565], [-1.261, 5.085, -9.565], [-5.039, -1.45, -9.577], [-2.531, 2.903, -9.563], [-5.034, 2.909, -9.564], [-3.781, 0.735, -9.562], [-1.263, 0.725, -8.459], [-2.524, -1.454, -8.462], [-1.263, 5.089, -8.463], [-2.526, 2.906, -8.456], [-5.04, 2.907, -8.458], [-3.782, 0.729, -8.457], [-5.041, -1.451, -8.456], [-1.265, -0.729, -7.974], [-5.04, -2.906, -7.976], [-3.782, -0.726, -7.975], [-2.522, 1.454, -7.972], [-1.266, 3.635, -7.976], [-5.04, 1.455, -7.971], [-3.783, 3.634, -7.972], [-1.261, -0.726, -6.424], [-5.04, -2.906, -6.423], [-3.779, -0.726, -6.422], [-5.038, 1.456, -6.422], [-2.523, 1.454, -6.422], [-3.781, 3.635, -6.423], [-1.262, 3.633, -6.423], [-2.52, 0.0, -5.911], [-3.781, -2.18, -5.912], [-1.264, 2.18, -5.91], [-0.002, 0.001, -5.912], [-2.522, 4.361, -5.913], [-5.038, 0.002, -5.913], [-3.78, 2.182, -5.91], [-1.263, 2.181, -4.366], [-0.002, -0.0, -4.369], [-3.78, -2.178, -4.369], [-5.037, -0.001, -4.369], [-2.518, -0.002, -4.368], [-2.519, 4.362, -4.37], [-3.78, 2.178, -4.368], [-5.039, -1.454, -3.854], [-1.26, 5.087, -3.855], [-3.777, 0.724, -3.855], [-5.037, 2.908, -3.856], [-1.26, 0.727, -3.855], [-2.523, 2.909, -3.855], [-2.519, -1.455, -3.855], [-5.036, -1.454, -2.313], [-1.259, 5.088, -2.313], [-3.777, 0.727, -2.313], [-5.036, 2.907, -2.313], [-1.259, 0.727, -2.313], [-2.518, 2.907, -2.313], [-2.518, -1.454, -2.313], [-3.777, -0.727, -1.799], [-5.036, 1.454, -1.799], [-2.518, 1.454, -1.799], [-3.777, 3.634, -1.799], [-5.036, -2.907, -1.799], [-1.259, 3.634, -1.799], [-1.259, -0.727, -1.799], [-3.777, -0.727, -0.257], [-5.036, 1.454, -0.257], [-2.518, 1.454, -0.257], [-3.777, 3.634, -0.257], [-5.036, -2.907, -0.257], [-1.259, 3.634, -0.257], [-1.259, -0.727, -0.257], [-2.518, 0.0, 0.257], [-3.777, 2.18, 0.257], [-1.259, 2.18, 0.257], [-2.518, 4.361, 0.257], [-3.777, -2.18, 0.257], [-5.036, 0.0, 0.257], [-1.259, 6.541, 0.257], [-2.518, 0.0, 1.799], [-3.777, 2.18, 1.799], [-1.259, 2.18, 1.799], [-2.518, 4.361, 1.799], [-3.777, -2.18, 1.799], [-5.036, 0.0, 1.799], [-1.259, 6.541, 1.799], [-1.259, 0.727, 2.313], [-2.518, 2.907, 2.313], [-5.036, -1.454, 2.313], [-1.259, 5.088, 2.313], [-2.518, -1.454, 2.313], [-3.777, 0.727, 2.313], [-5.036, 2.907, 2.313], [-1.258, 0.726, 3.856], [-2.517, 2.908, 3.856], [-5.034, -1.453, 3.856], [-1.258, 5.087, 3.855], [-2.516, -1.455, 3.855], [-3.775, 0.726, 3.856], [-5.034, 2.907, 3.855], [-5.034, -2.907, 4.368], [-3.774, -0.727, 4.369], [-1.258, -0.728, 4.368], [-1.258, 3.634, 4.368], [-3.775, 3.633, 4.37], [-2.516, 1.454, 4.367], [-5.034, 1.453, 4.368], [-5.035, -2.91, 5.912], [-1.258, -0.729, 5.911], [-3.777, -0.729, 5.912], [-3.776, 3.633, 5.912], [-1.257, 3.633, 5.911], [-2.516, 1.453, 5.91], [-5.035, 1.452, 5.911], [-5.034, -0.001, 6.426], [-3.776, -2.182, 6.424], [-2.517, -0.001, 6.423], [-2.516, 4.358, 6.425], [-3.775, 2.178, 6.423], [0.0, -0.002, 6.425], [-1.257, 2.179, 6.425], [-5.033, -0.001, 7.971], [-2.516, -0.002, 7.967], [-3.773, -2.181, 7.968], [-2.516, 4.357, 7.968], [-3.775, 2.181, 7.967], [-6.293, 2.18, 7.969], [-1.256, 2.179, 7.968], [-1.258, 5.086, 8.479], [-1.257, 0.725, 8.479], [-5.034, 2.907, 8.479], [-2.515, 2.904, 8.48], [-3.773, 0.728, 8.477], [-2.514, -1.455, 8.481], [-5.032, -1.456, 8.478], [-1.255, 5.084, 10.029], [-1.255, 0.726, 10.031], [-5.033, 2.903, 10.032], [-3.775, 0.722, 10.028], [-2.516, 2.906, 10.03], [-2.514, -1.456, 10.031], [-5.033, -1.454, 10.031], [-3.773, -0.73, 10.517], [-5.032, 1.449, 10.516], [-2.517, 1.451, 10.511], [-3.776, 3.631, 10.519], [-1.257, 3.631, 10.519], [-5.031, -2.908, 10.514], [-1.254, -0.729, 10.516], [-3.774, -0.724, 11.622], [-3.779, 3.63, 11.622], [-5.025, 1.445, 11.622], [-1.253, 3.628, 11.622], [-2.522, 1.446, 11.617], [-1.255, -0.725, 11.619], [-5.03, -2.908, 11.631], [-5.046, -2.888, 14.101], [-3.786, 0.748, 14.115], [-1.69, 0.056, 14.88], [-5.419, -0.724, 14.869], [-4.231, 2.904, 14.879], [-5.954, 1.403, 15.718], [-3.262, -1.471, 15.726], [-2.118, 2.301, 15.718], [-4.209, 2.926, 17.448], [-5.438, -0.715, 17.428], [-1.69, 0.024, 17.448], [-5.89, 1.464, 18.304], [-2.105, 2.212, 18.303], [-3.35, -1.439, 18.325], [-3.79, 0.759, 19.221], [-5.056, -2.893, 19.221], [-2.511, 4.376, 19.257], [-5.871, 1.48, 20.922], [-2.101, 2.188, 20.922], [-3.381, -1.428, 20.886], [-2.542, 4.387, 21.817], [-3.786, 0.736, 21.839], [-5.038, -2.877, 21.84], [-5.489, -0.697, 22.713], [-1.682, 0.022, 22.693], [-4.202, 2.924, 22.693]]}}, {"contact_face": "(101)", "contact_strains_percent": [-2.5, -6.8], "area_angstrom2": 38.4, "formula": "C154H14Pt22Si12", "electron_barrier_eV": 4.72, "hole_barrier_eV": 0.58, "interface_energy_J_per_m2": 0.2, "k_mesh": [6, 6, 1], "largest_force_eV_per_angstrom": 0.297, "relaxation_settled": true, "thickest_mixed_layer_angstrom": 0.0, "contact_atoms": 34, "contact_atoms_over_3.6_angstrom_from_the_semiconductors": 32, "structure_from_the_learned_potential": {"lattice_angstrom": [[-1.259, 6.541, 0.0], [-5.035, -4.361, 0.0], [2.003, -0.819, 40.513]], "species": ["Pt", "Pt", "Pt", "Si", "Si", "Si", "Pt", "Pt", "H", "H", "H", "H", "H", "H", "H", "C", "C", "C", "C", "C", "C", "C", "C", "C", "C", "C", "C", "C", "C", "C", "C", "C", "C", "C", "C", "C", "C", "C", "C", "C", "C", "C", "C", "C", "C", "C", "C", "C", "C", "C", "C", "C", "C", "C", "C", "C", "C", "C", "C", "C", "C", "C", "C", "C", "C", "C", "C", "C", "C", "C", "C", "C", "C", "C", "C", "C", "C", "C", "C", "C", "C", "C", "C", "C", "C", "C", "C", "C", "C", "C", "C", "C", "C", "C", "C", "C", "C", "C", "C", "C", "C", "C", "C", "C", "C", "C", "C", "C", "C", "C", "C", "C", "C", "C", "C", "C", "C", "C", "C", "C", "C", "C", "C", "C", "C", "C", "C", "C", "C", "C", "C", "C", "C", "C", "C", "C", "C", "C", "C", "C", "C", "C", "C", "C", "C", "C", "C", "C", "C", "C", "C", "C", "C", "C", "C", "C", "C", "C", "C", "C", "C", "C", "C", "C", "C", "C", "C", "C", "C", "H", "H", "H", "H", "H", "H", "H", "Pt", "Pt", "Si", "Si", "Si", "Pt", "Pt", "Pt", "Pt", "Pt", "Pt", "Si", "Si", "Si", "Pt", "Pt", "Pt", "Pt", "Pt", "Pt", "Si", "Si", "Si", "Pt", "Pt", "Pt"], "cartesian_positions_angstrom": [[-2.174, 2.184, -15.936], [-5.718, 1.503, -15.939], [-3.358, -1.219, -15.939], [-4.176, 3.048, -15.065], [-5.463, -0.659, -15.055], [-1.608, 0.079, -15.058], [-5.007, -2.813, -14.33], [-2.493, 4.457, -14.325], [-1.251, 2.19, -11.605], [-3.775, -2.184, -11.603], [-2.511, 4.361, -11.605], [-5.041, -4.355, -11.6], [-2.51, -0.007, -11.605], [-3.782, 2.177, -11.606], [-5.038, 0.002, -11.604], [-1.259, 2.181, -10.503], [-3.777, -2.18, -10.501], [-2.518, 0.001, -10.505], [-5.036, -4.359, -10.498], [-3.778, 2.182, -10.506], [-2.517, 4.36, -10.499], [-5.034, 0.0, -10.504], [-2.517, -1.453, -10.015], [-2.518, 2.906, -10.017], [-5.036, -1.454, -10.015], [-5.035, 2.908, -10.015], [-1.26, 0.727, -10.015], [-1.258, 5.087, -10.017], [-3.776, 0.729, -10.016], [-2.518, -1.454, -8.47], [-2.518, 2.906, -8.473], [-5.034, -1.454, -8.473], [-5.037, 2.907, -8.473], [-1.258, 5.089, -8.472], [-1.26, 0.726, -8.474], [-3.778, 0.728, -8.472], [-2.518, 1.453, -7.96], [-1.259, 3.634, -7.96], [-3.776, -0.726, -7.959], [-5.035, 1.453, -7.959], [-5.037, -2.908, -7.957], [-1.259, -0.728, -7.96], [-3.776, 3.633, -7.959], [-3.777, -0.727, -6.417], [-2.516, 1.452, -6.418], [-1.258, 3.636, -6.418], [-5.035, -2.907, -6.416], [-1.26, -0.728, -6.418], [-5.034, 1.455, -6.418], [-3.778, 3.634, -6.416], [-1.259, 2.182, -5.903], [-3.777, -2.18, -5.904], [-5.036, -4.361, -5.905], [-2.519, -0.001, -5.904], [-3.774, 2.18, -5.905], [-5.034, 0.001, -5.904], [-2.518, 4.359, -5.904], [-1.258, 2.181, -4.363], [-3.777, -2.18, -4.365], [-5.036, -4.361, -4.365], [-3.776, 2.18, -4.365], [-2.52, 4.362, -4.364], [-5.036, 0.001, -4.363], [-2.517, -0.001, -4.364], [-5.035, -1.454, -3.851], [-1.262, 5.088, -3.85], [-3.775, 0.727, -3.85], [-5.035, 2.906, -3.852], [-1.258, 0.728, -3.853], [-2.516, 2.907, -3.854], [-2.519, -1.454, -3.851], [-5.036, -1.454, -2.313], [-1.259, 5.088, -2.313], [-3.777, 0.727, -2.313], [-5.036, 2.907, -2.313], [-1.259, 0.727, -2.313], [-2.518, 2.907, -2.313], [-2.518, -1.454, -2.313], [-3.777, -0.727, -1.799], [-5.036, 1.454, -1.799], [-2.518, 1.454, -1.799], [-3.777, 3.634, -1.799], [-5.036, -2.907, -1.799], [-1.259, 3.634, -1.799], [-1.259, -0.727, -1.799], [-3.777, -0.727, -0.257], [-5.036, 1.454, -0.257], [-2.518, 1.454, -0.257], [-3.777, 3.634, -0.257], [-5.036, -2.907, -0.257], [-1.259, 3.634, -0.257], [-1.259, -0.727, -0.257], [-2.518, 0.0, 0.257], [-3.777, 2.18, 0.257], [-1.259, 2.18, 0.257], [-2.518, 4.361, 0.257], [-3.777, -2.18, 0.257], [-5.036, 0.0, 0.257], [-1.259, 6.541, 0.257], [-2.518, 0.0, 1.799], [-3.777, 2.18, 1.799], [-1.259, 2.18, 1.799], [-2.518, 4.361, 1.799], [-3.777, -2.18, 1.799], [-5.036, 0.0, 1.799], [-1.259, 6.541, 1.799], [-1.259, 0.727, 2.313], [-2.518, 2.907, 2.313], [-5.036, -1.454, 2.313], [-1.259, 5.088, 2.313], [-2.518, -1.454, 2.313], [-3.777, 0.727, 2.313], [-5.036, 2.907, 2.313], [-1.26, 0.725, 3.852], [-2.515, 2.906, 3.851], [-5.036, -1.454, 3.853], [-1.258, 5.086, 3.853], [-2.52, -1.454, 3.853], [-3.777, 0.725, 3.853], [-5.036, 2.906, 3.851], [-3.776, 3.631, 4.368], [-2.518, 1.453, 4.366], [-5.035, 1.453, 4.367], [-1.258, 3.634, 4.368], [-3.778, -0.728, 4.366], [-5.036, -2.908, 4.364], [-1.259, -0.729, 4.366], [-5.036, 1.455, 5.907], [-5.034, -2.909, 5.904], [-2.516, 1.453, 5.906], [-3.776, 3.634, 5.907], [-1.258, 3.633, 5.906], [-3.775, -0.729, 5.905], [-1.259, -0.727, 5.906], [-2.518, 0.0, 6.42], [-1.257, 2.179, 6.419], [-5.036, -4.361, 6.42], [-3.775, 2.18, 6.419], [-5.033, -0.0, 6.418], [-3.776, -2.182, 6.419], [-2.517, 4.36, 6.418], [-2.518, 0.001, 7.962], [-1.257, 2.18, 7.959], [-6.292, 2.181, 7.96], [-2.513, 4.36, 7.959], [-3.774, -2.18, 7.961], [-5.032, 0.001, 7.96], [-3.774, 2.181, 7.96], [-2.514, -1.453, 8.475], [-2.516, 2.906, 8.476], [-5.033, 2.907, 8.474], [-1.254, 5.089, 8.475], [-1.257, 0.726, 8.474], [-5.035, -1.453, 8.474], [-3.776, 0.729, 8.473], [-2.516, -1.454, 10.018], [-2.516, 2.907, 10.017], [-1.258, 0.726, 10.019], [-1.256, 5.088, 10.016], [-5.034, 2.908, 10.019], [-3.774, 0.726, 10.016], [-5.032, -1.453, 10.018], [-3.774, 3.633, 10.502], [-1.257, -0.729, 10.503], [-2.517, 1.453, 10.502], [-3.774, -0.726, 10.504], [-1.258, 3.634, 10.502], [-5.034, -2.907, 10.501], [-5.032, 1.454, 10.5], [-1.258, -0.731, 11.604], [-2.512, 1.454, 11.601], [-3.777, 3.635, 11.604], [-3.764, -0.721, 11.604], [-1.256, 3.628, 11.604], [-5.04, 1.455, 11.6], [-5.036, -2.904, 11.608], [-5.106, -2.904, 14.274], [-2.592, 4.361, 14.28], [-2.136, 2.208, 15.007], [-5.985, 1.471, 15.007], [-3.421, -1.491, 15.01], [-4.241, 2.776, 15.888], [-1.876, 0.046, 15.886], [-5.422, -0.634, 15.888], [-5.97, 1.466, 17.602], [-3.417, -1.477, 17.602], [-2.144, 2.197, 17.6], [-5.507, -0.712, 18.473], [-4.258, 2.89, 18.473], [-1.763, 0.008, 18.475], [-3.853, 0.732, 19.425], [-2.583, 4.353, 19.381], [-5.095, -2.899, 19.381], [-5.529, -0.732, 21.082], [-4.264, 2.918, 21.083], [-1.734, -0.002, 21.038], [-5.115, -2.918, 21.99], [-3.824, 0.722, 21.986], [-2.588, 4.382, 21.99], [-3.446, -1.466, 22.861], [-2.171, 2.208, 22.862], [-5.913, 1.445, 22.863]]}, "structure_relaxed_in_r2scan": {"lattice_angstrom": [[-1.259, 6.541, 0.0], [-5.035, -4.361, 0.0], [2.019, -0.805, 39.906]], "species": ["Pt", "Pt", "Pt", "Si", "Si", "Si", "Pt", "Pt", "H", "H", "H", "H", "H", "H", "H", "C", "C", "C", "C", "C", "C", "C", "C", "C", "C", "C", "C", "C", "C", "C", "C", "C", "C", "C", "C", "C", "C", "C", "C", "C", "C", "C", "C", "C", "C", "C", "C", "C", "C", "C", "C", "C", "C", "C", "C", "C", "C", "C", "C", "C", "C", "C", "C", "C", "C", "C", "C", "C", "C", "C", "C", "C", "C", "C", "C", "C", "C", "C", "C", "C", "C", "C", "C", "C", "C", "C", "C", "C", "C", "C", "C", "C", "C", "C", "C", "C", "C", "C", "C", "C", "C", "C", "C", "C", "C", "C", "C", "C", "C", "C", "C", "C", "C", "C", "C", "C", "C", "C", "C", "C", "C", "C", "C", "C", "C", "C", "C", "C", "C", "C", "C", "C", "C", "C", "C", "C", "C", "C", "C", "C", "C", "C", "C", "C", "C", "C", "C", "C", "C", "C", "C", "C", "C", "C", "C", "C", "C", "C", "C", "C", "C", "C", "C", "C", "C", "C", "C", "C", "C", "H", "H", "H", "H", "H", "H", "H", "Pt", "Pt", "Si", "Si", "Si", "Pt", "Pt", "Pt", "Pt", "Pt", "Pt", "Si", "Si", "Si", "Pt", "Pt", "Pt", "Pt", "Pt", "Pt", "Si", "Si", "Si", "Pt", "Pt", "Pt"], "cartesian_positions_angstrom": [[-2.145, 2.182, -15.543], [-5.755, 1.494, -15.548], [-3.342, -1.278, -15.542], [-4.177, 3.012, -14.706], [-5.456, -0.672, -14.706], [-1.616, 0.059, -14.683], [-5.012, -2.828, -13.937], [-2.498, 4.431, -13.92], [-1.256, 2.179, -11.611], [-3.786, -2.18, -11.615], [-2.521, 4.365, -11.633], [-5.036, -4.353, -11.614], [-2.515, 0.0, -11.617], [-3.779, 2.187, -11.613], [-5.042, -0.001, -11.614], [-1.262, 2.18, -10.505], [-3.78, -2.178, -10.508], [-2.518, 0.003, -10.515], [-5.036, -4.359, -10.509], [-3.779, 2.182, -10.511], [-2.52, 4.364, -10.513], [-5.039, 0.001, -10.512], [-2.519, -1.451, -10.029], [-2.52, 2.912, -10.028], [-5.039, -1.453, -10.024], [-5.037, 2.91, -10.024], [-1.259, 0.726, -10.022], [-1.262, 5.088, -10.027], [-3.778, 0.727, -10.028], [-2.52, -1.455, -8.478], [-2.518, 2.905, -8.477], [-5.037, -1.455, -8.475], [-5.034, 2.906, -8.476], [-1.26, 5.087, -8.476], [-1.26, 0.726, -8.474], [-3.778, 0.726, -8.48], [-2.519, 1.452, -7.965], [-1.26, 3.634, -7.967], [-3.778, -0.727, -7.966], [-5.036, 1.452, -7.965], [-5.035, -2.909, -7.966], [-1.261, -0.729, -7.966], [-3.776, 3.633, -7.965], [-3.775, -0.728, -6.423], [-2.517, 1.453, -6.422], [-1.258, 3.633, -6.424], [-5.036, -2.907, -6.424], [-1.258, -0.728, -6.423], [-5.037, 1.453, -6.422], [-3.777, 3.633, -6.422], [-1.258, 2.18, -5.91], [-3.777, -2.182, -5.91], [-5.036, -4.36, -5.911], [-2.517, -0.001, -5.912], [-3.776, 2.179, -5.912], [-5.034, -0.001, -5.912], [-2.517, 4.359, -5.911], [-1.26, 2.18, -4.368], [-3.777, -2.18, -4.368], [-5.034, -4.36, -4.369], [-3.777, 2.179, -4.37], [-2.518, 4.36, -4.368], [-5.036, 0.001, -4.37], [-2.517, 0.0, -4.369], [-5.036, -1.453, -3.855], [-1.259, 5.088, -3.855], [-3.777, 0.726, -3.855], [-5.034, 2.908, -3.854], [-1.258, 0.726, -3.854], [-2.519, 2.906, -3.854], [-2.517, -1.454, -3.855], [-5.036, -1.454, -2.313], [-1.259, 5.088, -2.313], [-3.777, 0.727, -2.313], [-5.036, 2.907, -2.313], [-1.259, 0.727, -2.313], [-2.518, 2.907, -2.313], [-2.518, -1.454, -2.313], [-3.777, -0.727, -1.799], [-5.036, 1.454, -1.799], [-2.518, 1.454, -1.799], [-3.777, 3.634, -1.799], [-5.036, -2.907, -1.799], [-1.259, 3.634, -1.799], [-1.259, -0.727, -1.799], [-3.777, -0.727, -0.257], [-5.036, 1.454, -0.257], [-2.518, 1.454, -0.257], [-3.777, 3.634, -0.257], [-5.036, -2.907, -0.257], [-1.259, 3.634, -0.257], [-1.259, -0.727, -0.257], [-2.518, 0.0, 0.257], [-3.777, 2.18, 0.257], [-1.259, 2.18, 0.257], [-2.518, 4.361, 0.257], [-3.777, -2.18, 0.257], [-5.036, 0.0, 0.257], [-1.259, 6.541, 0.257], [-2.518, 0.0, 1.799], [-3.777, 2.18, 1.799], [-1.259, 2.18, 1.799], [-2.518, 4.361, 1.799], [-3.777, -2.18, 1.799], [-5.036, 0.0, 1.799], [-1.259, 6.541, 1.799], [-1.259, 0.727, 2.313], [-2.518, 2.907, 2.313], [-5.036, -1.454, 2.313], [-1.259, 5.088, 2.313], [-2.518, -1.454, 2.313], [-3.777, 0.727, 2.313], [-5.036, 2.907, 2.313], [-1.258, 0.727, 3.855], [-2.517, 2.906, 3.855], [-5.035, -1.455, 3.855], [-1.258, 5.087, 3.855], [-2.516, -1.453, 3.855], [-3.776, 0.726, 3.855], [-5.035, 2.907, 3.855], [-3.775, 3.634, 4.367], [-2.517, 1.453, 4.369], [-5.034, 1.453, 4.368], [-1.258, 3.633, 4.368], [-3.776, -0.728, 4.368], [-5.034, -2.908, 4.37], [-1.256, -0.727, 4.369], [-5.033, 1.455, 5.911], [-5.034, -2.905, 5.913], [-2.516, 1.453, 5.911], [-3.775, 3.636, 5.91], [-1.255, 3.635, 5.911], [-3.775, -0.726, 5.911], [-1.258, -0.725, 5.912], [-2.516, -0.0, 6.427], [-1.258, 2.182, 6.425], [-5.034, -4.36, 6.424], [-3.774, 2.182, 6.423], [-5.033, 0.002, 6.426], [-3.775, -2.179, 6.425], [-2.515, 4.362, 6.422], [-2.516, 0.001, 7.97], [-1.258, 2.183, 7.969], [-6.291, 2.182, 7.968], [-2.514, 4.363, 7.965], [-3.775, -2.179, 7.969], [-5.034, 0.002, 7.969], [-3.775, 2.183, 7.966], [-2.514, -1.454, 8.478], [-2.517, 2.91, 8.48], [-5.033, 2.909, 8.481], [-1.257, 5.09, 8.48], [-1.256, 0.728, 8.478], [-5.034, -1.453, 8.48], [-3.775, 0.729, 8.481], [-2.518, -1.456, 10.027], [-2.516, 2.906, 10.029], [-1.26, 0.725, 10.029], [-1.259, 5.085, 10.029], [-5.034, 2.905, 10.032], [-3.775, 0.724, 10.03], [-5.034, -1.455, 10.031], [-3.774, 3.633, 10.514], [-1.26, -0.73, 10.512], [-2.517, 1.453, 10.518], [-3.775, -0.729, 10.519], [-1.258, 3.632, 10.516], [-5.036, -2.91, 10.51], [-5.035, 1.45, 10.515], [-1.258, -0.736, 11.617], [-2.513, 1.456, 11.62], [-3.769, 3.636, 11.62], [-3.775, -0.735, 11.621], [-1.263, 3.634, 11.621], [-5.04, 1.451, 11.617], [-5.035, -2.909, 11.626], [-5.095, -2.903, 14.044], [-2.582, 4.356, 14.055], [-2.135, 2.202, 14.828], [-5.98, 1.47, 14.805], [-3.416, -1.486, 14.829], [-4.251, 2.804, 15.665], [-1.84, 0.035, 15.672], [-5.448, -0.652, 15.665], [-5.959, 1.46, 17.38], [-3.418, -1.462, 17.393], [-2.155, 2.185, 17.392], [-5.51, -0.717, 18.25], [-4.26, 2.894, 18.251], [-1.753, 0.004, 18.261], [-3.846, 0.729, 19.202], [-2.574, 4.349, 19.168], [-5.087, -2.903, 19.168], [-5.523, -0.735, 20.865], [-4.258, 2.916, 20.866], [-1.728, -0.006, 20.83], [-5.1, -2.92, 21.782], [-3.821, 0.719, 21.771], [-2.573, 4.37, 21.782], [-3.418, -1.461, 22.639], [-2.156, 2.184, 22.639], [-5.91, 1.444, 22.65]]}}], "notes_on_the_results": {"notes": ["at hole barriers under 0.59 eV the Fermi level is inside r²SCAN's own valence band, whose holes may hold the barrier up", "the search could add or remove atoms at the chemical potentials given, as if from a reservoir, and the interface energy includes what that gained; had the two crystals been their only source, with pure elements left over, the same cells would give 0.45 J/m², or less if those elements reacted in turn", "the learned potential has this contact's own cell up to 4% from r²SCAN's, so its choice of cells, and the strain energy that the interface energy rests on, are less sure"]}, "run_times": ["structure search with the learned potential PET-MAD, 2 runs (188 to 202 atoms): 1,111 to 1,114 s each on 16 vCPUs (AMD EPYC).", "r²SCAN relaxation in our DFT code, 2 runs (188 to 202 atoms): 226 to 238 s each on 16 vCPUs (AMD EPYC, Intel Xeon).", "r²SCAN single point in our DFT code, 2 runs (188 to 202 atoms): 796 to 1,339 s each on 16 vCPUs (AMD EPYC)."]}